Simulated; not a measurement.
{"formula": "RbCu3S2", "space_group": "C2/m", "property": "large polarons", "method": {"name": "r²SCAN, by Fröhlich's model and Feynman's solution of it, from the band masses, the Born charges and the vibrations at Γ", "program": "dft", "known_error": "In our tests on six simple semiconductors and halides, the electrons' coupling lay within 20% of the value that follows from measurements in five (listed by Devreese, arXiv:cond-mat/0004497) and was half of it in CuCl (whose measured phonon we took from memory), and holes, edges of d or f bands and compounds of Pb, Bi or Po weren't tested."}, "notes": ["Masses are in electron masses, at the polar phonons' energy from each band edge, and α is the Fröhlich coupling. The model leaves out short-range forces, which can trap a carrier whatever its α.", "Here k is in the reciprocal vectors of the cell that is given.", "The remaining notes are on the crystal's structure and ground state.", "A real form can lie above another if it is made at high pressure or temperature. DFT can also misrank two forms, as r²SCAN puts rutile above anatase, and hcp Co above bcc.", "r²SCAN puts Cu's and Ag's filled d levels too high, so such a compound's gap is typically 0.6 to 1.1 eV too narrow, and can close."], "caution": "Some of these results are doubtful; see the notes after them.", "values": {"electron_frohlich_coupling": 0.986, "electron_polaron_binding_meV": 18, "electron_polaron_mass_m_e": 0.34, "hole_frohlich_coupling": 2.16, "hole_polaron_binding_meV": 40, "hole_polaron_mass_m_e": 1.8, "mean_longitudinal_polar_phonon_meV": 18}, "structure": {"cell": {"a": 14.586, "b": 3.889, "c": 8.481, "beta": 111.84}, "sites": [["Rb", "4i", 0.1352, 0, 0.0428], ["Cu", "4i", 0.0645, 0, 0.4123], ["Cu", "4i", 0.3098, 0, 0.576], ["Cu", "4i", 0.4077, 0, 0.367], ["S", "4i", 0.1903, 0, 0.6791], ["S", "4i", 0.4749, 0, 0.75]], "relaxed_in": "r²SCAN", "starting_structure": "a calculated one from the Materials Project"}, "ground_state": {"method": "r²SCAN", "program": "dft", "energy_above_hull_meV_per_atom": 39, "magnetic_order": "none"}, "notes_on_the_results": {"notes": ["ε∞ is 7.05 and ε₀ is 13.0, and 1/ε∞ − 1/ε₀, as a mean over directions, is 0.0642. The longitudinal polar modes that screen most lie between 6 and 34 meV. One mean stands for them only roughly.", "Electrons, at Γ: the conductivity mass is 0.28, and α uses ⟨√m⟩² = 0.28. Summed over the polar modes, α is 0.99, and with a mean phonon of 18 meV the length √(ħ/2mω) is 27.9 Å. The polaron is bound by 17.5 meV, and its mass is 0.34.", "Holes, at the zone-boundary point k = (1, 0, −0.5): the conductivity mass is 0.83, and α uses ⟨√m⟩² = 1.5. Summed over the polar modes, α is 2.16, and with a mean phonon of 18 meV the length √(ħ/2mω) is 11.8 Å. The polaron is bound by 40.0 meV, and its mass is 1.8. With the band's anisotropy, the coupling adds to the polaron's mass, to first order, as α = 3.68 would in a round band. By direction and band, the masses run from about 0.32 to 16 or more, so one mass stands for them only roughly. At Γ the valence bands are within 0.04 eV of this edge, which a parabola with that conductivity mass wouldn't be, so the holes' values are rough.", "Each band within 0.12 eV of an edge is calculated out to 0.4 Å⁻¹ from it, and interpolated smoothly between the calculated directions. The conductivity mass is from the carriers' mean squared speed in those bands, by Boltzmann's weights. Their kT is set to two fifths of the phonons' energy, so that a parabolic band's current would be carried at that energy.", "For the coupling and the range of masses, a band is taken as a parabola in each direction, which understates α and the polaron's mass where it flattens further out. Where it doesn't reach the phonons' energy, the parabola is fitted where it comes nearest to that, and is rough. In the coupling, a split-off band counts by its Boltzmann factor at 300 K, or is left out if it's over 0.04 eV away and flat in some direction. A polaron's mass is the conductivity mass times the factor that Feynman's whole solution gives for the ellipsoid that best fits its band.", "With so narrow a calculated gap, ε∞ and a light band's mass can be far off, and the polarons' values with them.", "The remaining notes are on the crystal's structure and ground state.", "The crystal lies 39 meV per atom above another structure of this formula, one built by analogy with a form of CsCu₃S₂, in space group P-3m1."]}, "run_times": {"this_property": ["r²SCAN DFPT Γ-point phonons, permittivity and Born charges with their ground state (12 atoms, 108 k-points, 525-point k-mesh for the density and further k-points of its own for the field's response): 7.5 min on 16 vCPUs (Intel Xeon).", "r²SCAN single point with band energies, 2 runs (12 atoms, 108 k-points, bands at 105 k-points): 11 s each on 16 vCPUs (Intel Xeon).", "Together these used 2.1 vCPU-hours."]}}